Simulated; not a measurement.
{"step": "CH3CH2C(O)CCCHCHC* → CH3CH2C(C)O* + CCHCHC*", "face": "Mo(321)", "about": "Part of a network of reactions for the thermal atomic layer deposition of Mo on itself. The slab was cut from the crystal at rev-vdW-DF2's lattice (a = 3.149 Å), and is 8.2 Å thick, with its lowest 45% of atoms held. It has narrow (110) terraces, between close-packed steps. In rev-vdW-DF2's tests of this slab with Cl, CO and an adatom, a finer k-mesh than the energies' moved an energy of adsorption by up to 0.02 eV (0.9%), a wider cell (where the site was the same) by 0.010 eV (0.5%), and more held layers by 0.007 eV (0.4%), where the percentages are of those energies' mean size.", "method": "Plane-wave PAW DFT in our DFT code. rev-vdW-DF2 made the structures and vibrations, from starts that learned potentials proposed, and r²SCAN+rVV10, optB88-vdW and RPBE are single points on those structures. optB88-vdW is close kin to rev-vdW-DF2, so their agreement shows little, and RPBE has no dispersion, so it binds large fragments too weakly. A star marks what is adsorbed. Each fragment is alone in its cell on a clean face, where a film that grows is crowded and rough. Energies are electronic, with no zero-point energy unless they say so. The slab is Mo66, with its lowest 30 atoms held, in a cell of 1.11 nm² by 27.5 Å, with a dipole correction. Its k-mesh is 2×2 shifted for structures and 3×3 for energies, which are extrapolated from a Gaussian smearing of 0.2 eV. Each energy had a search for lower electronic states. rev-vdW-DF2's also tested for a magnet, and the other methods have spin only where it found one. Wavenumbers are with the slab held still, so by the reduced mass the stretch of a bond to one of its atoms is too low, by up to about half where that atom is much the lighter. Reactants and products are each at their lowest found, and apart, from runs that aren't among those timed here. Atoms count as bonded within 1.22 times the sum of their covalent radii plus 0.1 Å, and hollows of different stacking aren't told apart.", "search": "The learned potential PET-MAD began 18 scans and 40 guesses with the bonds half made, and refined the lowest, which it also tried at 24 other places. Another learned potential climbed from 32 copies of the lowest tops. DFT tried 2 of the lowest paths, and a lower one may exist. Moves between sites and conformers are taken to be faster than the step. One calculator jumped between all these structures, which is the likely cause of any warning on its trajectory's energy.", "known_errors": ["Against 15 barriers of small molecules on Ru, Rh, Ir and NiAl, derived from measurements (three are those of functionals that match molecular beams, one of them RPBE), the mean absolute error was 0.41 eV (46% of the mean size) in rev-vdW-DF2, 0.50 (55%) in r²SCAN+rVV10, 0.35 (39%) in optB88-vdW and 0.16 (18%) in RPBE. On average rev-vdW-DF2 put the 7 from the gas 0.56 eV (77%) too low, the 5 splittings on the surface 0.29 eV (31%) too low and the 3 recombinations 0.28 eV (22%) too high. In rev-vdW-DF2, 29 differences between them of over 0.2 eV (0.87 on average) were 58% off, and 86% had the right sign. So rev-vdW-DF2 missed our pass mark (0.2 eV and 25%, with differences under 50% off and 85% right in sign). RPBE met it. Trends between faces are barely tested. No measured case had a halogen, a precursor or a large ligand, or was on Mo or a silicide.", "A random 162 steps were searched again on PET-MAD alone, about three times as hard and from another seed. In rev-vdW-DF2 its top was over 0.1 eV lower (about 14% of a typical barrier) in 24, and that much higher in 11. Only 10 of the lower ones were converged saddles that lead to the products, and those were at most 0.5 eV lower.", "As a test of the program alone, VASP made r²SCAN+rVV10 single points on the same structures for 1099 steps of smaller fragments without spin. Its barriers differed from our DFT code's by a mean 0.004 eV (0.6% of their mean size), and by at most 0.03."], "outcome": "The top is a saddle that was converged on DFT's forces, with a negative curvature along its mode. DFT relaxations from its two sides gave the structures before and after it. Those could stop at 0.05 eV/Å, so either may be a shelf and no true minimum.", "top_above_the_reactants_eV": {"rev-vdW-DF2": 0.89, "r²SCAN+rVV10": 0.99, "optB88-vdW": 0.93, "RPBE": 1.04, "range": "0.15 eV, 16% of their mean size (0.10 eV without RPBE)"}, "reaction_energy_eV": {"rev-vdW-DF2": -0.52, "r²SCAN+rVV10": -0.55, "optB88-vdW": -0.5, "RPBE": -0.6, "range": "0.10 eV, 18% of their mean size (0.05 eV without RPBE)", "signs": "agree"}, "rates": {"about": "By transition-state theory, at kT/h over the highest in free energy of the top and the two sides, with no tunnelling, diffusion or count of equivalent paths. Where two fragments meet, a constant is per site, and is to be multiplied by both coverages. The adsorbate's atoms vibrate harmonically on a rigid slab, with imaginary modes and those under 50 cm⁻¹ raised to that, which understates the entropy of what is loosely bound.", "°C": [200, 300, 400], "forward": {"rev-vdW-DF2_zero_point_change_to_the_top_eV": -0.05, "rev-vdW-DF2_prefactor_over_the_top_at_300_°C_per_s": "7.4e+12", "log10_rate_constant_per_s": {"rev-vdW-DF2": [3.9, 5.5, 6.6], "r²SCAN+rVV10": [2.8, 4.6, 5.8], "optB88-vdW": [3.4, 5.1, 6.3], "RPBE": [2.2, 4.1, 5.5], "range": [1.7, 1.4, 1.1], "range_without_RPBE": [1.1, 0.9, 0.8]}}, "backward": {"rev-vdW-DF2_zero_point_change_to_the_top_eV": -0.02, "rev-vdW-DF2_prefactor_over_the_top_at_300_°C_per_s": "5.4e+12", "log10_rate_constant_per_s": {"rev-vdW-DF2": [-2.1, 0.5, 2.3], "r²SCAN+rVV10": [-3.5, -0.7, 1.3], "optB88-vdW": [-2.3, 0.3, 2.2], "RPBE": [-4.6, -1.6, 0.5], "range": [2.5, 2.1, 1.8], "range_without_RPBE": [1.4, 1.2, 1.0]}}}, "in_rev-vdW-DF2": {"apart": {"CH3CH2C(O)CCCHCHC*": "C to 3 Mo (×2); C to 2 Mo; C to 1 Mo (×2); C to 4 Mo; O to 2 Mo", "CCHCHC*": "C to 4 Mo (×2); C to 1 Mo (×2)", "CH3CH2C(C)O*": "C to 4 Mo; C to 1 Mo; O to 2 Mo"}, "along_the_path": {"before": {"eV_against_the_top_on_the_structures_mesh": -0.32, "parting_C6–C7_Å": 1.49, "bonded": "C to 4 Mo (×2); C to 1 Mo (×3); C to 3 Mo; O to 2 Mo"}, "top": {"eV_against_the_top_on_the_structures_mesh": 0.0, "parting_C6–C7_Å": 1.92, "bonded": "C to 4 Mo (×2); C to 1 Mo (×3); C to 3 Mo; O to 2 Mo"}, "after": {"eV_against_the_top_on_the_structures_mesh": -1.11, "parting_C6–C7_Å": 2.89, "bonded": "C to 4 Mo (×3); C to 1 Mo (×3); O to 2 Mo"}}, "at_the_top": {"bonds_to_the_slab_Å": {"C1–Mo(s)": [2.13, 2.18, 2.23, 2.24], "C2–Mo(s)": [2.36], "C4–Mo(s)": [2.34], "C6–Mo(s)": [2.16, 2.22, 2.27, 2.29], "C7–Mo(s)": [2.15, 2.16, 2.5], "C8–Mo(s)": [2.3], "O9–Mo(s)": [2.08, 2.15]}, "own_bonds_Å": {"C1–C2": 1.44, "C2–C4": 1.45, "C4–C6": 1.47, "C6–C7": 1.92, "C7–C8": 1.46, "C8–O9": 1.4, "C8–C10": 1.51, "C10–C13": 1.53}, "bader_charge_e": -3.15, "bader_charges_e": {"C1": -0.92, "C2": -0.15, "C4": -0.14, "C6": -0.74, "C7": -0.65, "C8": 0.32, "O9": -1.06, "C10": 0.07, "C13": 0.03}, "work_function_eV": {"clean": 4.45, "with_it": 4.15}, "d_band_centre_of_the_bonded_atoms_when_clean_eV": -0.2, "largest_move_of_a_slab_atom_Å": 0.27, "wavenumbers_cm-1": "418i 49 80 148 199 204 234 241 289 315 339 385 399 415 419 452 458 501 558 590 690 730 757 795 805 936 974 986 1032 1069 1107 1132 1193 1257 1261 1292 1301 1348 1411 1442 1450 2929 2938 2969 2995 3007 3011 3027", "structure_Å": "C1 0.00 0.00 0.13; C2 0.28 -0.67 1.38; H3 -0.14 -0.33 2.33; C4 1.30 -1.70 1.40; H5 1.69 -2.02 2.37; C6 2.13 -1.83 0.19; C7 3.73 -2.87 0.31; C8 3.47 -3.88 1.33; O9 2.14 -4.29 1.52; C10 4.37 -4.08 2.53; H11 4.16 -5.07 2.97; H12 5.41 -4.10 2.17; C13 4.19 -2.98 3.58; H14 3.17 -2.98 3.98; H15 4.39 -1.99 3.14; H16 4.88 -3.12 4.41; Mo(s) -1.29 0.78 -1.38; Mo(s) 0.79 -1.16 -1.54; Mo(s) 1.61 1.34 -0.67; Mo(s) -1.36 -1.76 0.08; Mo(s) 0.66 -3.57 0.14; Mo(s) 2.72 -3.04 -1.57; Mo(s) 3.65 -0.55 -0.64; Mo(s) 5.62 -2.44 -0.66; Mo(s) 2.73 -5.62 0.04"}}, "run_times": ["a search for a fragment's poses with the learned potential PET-MAD (82 atoms): 845 s on 16 vCPUs (Intel Xeon).", "a search for a step's saddles with the learned potential PET-MAD (82 atoms): 326 s on 16 vCPUs (AMD EPYC).", "rev-vdW-DF2 search for a saddle and its ends in our DFT code, with the learned potential PET-MAD choosing the steps (82 atoms): 1,906 s on 16 vCPUs (Intel Xeon).", "rev-vdW-DF2 relaxation of a slab in our DFT code (66 atoms): 29 s on 16 vCPUs (AMD EPYC).", "rev-vdW-DF2 single point on a slab in our DFT code, with a search for lower electronic states, 3 runs (66 to 82 atoms): 27 to 486 s each on 16 vCPUs (AMD EPYC, Intel Xeon).", "r²SCAN+rVV10 single point on a slab in our DFT code, with a search for lower electronic states, 2 runs (66 to 82 atoms): 185 to 211 s each on 16 vCPUs (AMD EPYC).", "optB88-vdW single point on a slab in our DFT code, with a search for lower electronic states, 2 runs (66 to 82 atoms): 40 to 172 s each on 16 vCPUs (AMD EPYC, Intel Xeon).", "RPBE single point on a slab in our DFT code, with a search for lower electronic states, 2 runs (66 to 82 atoms): 35 to 74 s each on 16 vCPUs (AMD EPYC, Intel Xeon).", "searches for saddles and their ends with a learned potential, and not DFT (82 atoms): 9 s on one shared H100.", "rev-vdW-DF2 force constants of an adsorbate by finite differences in our DFT code, 3 runs (82 atoms): 577 to 1,643 s each on 16 vCPUs (AMD EPYC, Intel Xeon)."]}